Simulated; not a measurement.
{"formula": "KAg2PS4", "space_group": "I-42m", "property": "the gap and the moments in a hybrid functional", "method": {"name": "a hybrid functional, starting from the crystal as relaxed in r²SCAN", "program": "dft", "settings": {"hybrid": "r2SCANh"}, "run_in": "r²SCANh", "as_run": ["The DFT code calculated the crystal as relaxed in r²SCAN, with no atom moved, in r²SCANh, which has 10% exact exchange at every range, with the rest of exchange and correlation from r²SCAN."], "in_general": "Bands and any moments are made self-consistent in the hybrid from the ground state's magnetic order, with atoms held and without spin–orbit coupling. The less a crystal screens, the more exact exchange it needs. In our tests against 125 nonmagnetic solids' measured gaps, HSE06 was mostly nearer where PBE0 gave under 5 eV, which averaged 0.5 too wide. PBE0 was nearer above. Beyond 6.5 eV both fell short. The DFT code gives the levels and the moments, and our own scripts find the band edges among them."}, "notes": ["The DFT code calculated the crystal as relaxed in r²SCAN, with no atom moved, in r²SCANh, which has 10% exact exchange at every range, with the rest of exchange and correlation from r²SCAN."], "structure": {"cell": {"a": 6.632, "c": 8.247}, "sites": [["K", "2a", 0, 0, 0], ["Ag", "4d", 0, 0.5, 0.25], ["P", "2b", 0, 0, 0.5], ["S", "8i", 0.1813, 0.1813, 0.3601]], "relaxed_in": "r²SCAN", "starting_structure": "a measured one from the Crystallography Open Database"}, "values": {"band_gap_by_r²SCANh_in_eV": 2.25}, "notes_on_the_results": {"notes": ["Band gap (r²SCANh): 2.25 eV, indirect, from the zone-boundary point k = (0, 0, 1) to Γ. The least direct gap is 2.71 eV, at the zone-boundary point k = (0, 0, 1). r²SCAN's own gap is 1.61 eV, and its least direct gap is 2.08 eV. Here k is in the reciprocal axes of the conventional cell."]}, "run_times": {"this_calculation": ["r²SCANh single point with band energies (8 atoms, 75 k-points, bands at 3 k-points): 25 s on 16 vCPUs (Intel Xeon)."]}}